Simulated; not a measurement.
{"formula": "C8H5F", "space_group": "P2_1", "property": "Bader charges", "method": {"name": "r²SCAN+rVV10, with Bader's analysis of an all-electron density by linearised augmented plane waves (LAPW), on the structure that was relaxed by PAW", "program": "dft", "known_error": "We give no figure for the error by LAPW, which is used since the crystal has a C–C bond under 1.3 Å. How the electrons of a short C–C bond, triple or double, are divided between its two carbons is sensitive to the method and the basis, so those carbons' own charges are less sure than an element's mean."}, "notes": ["Sites are numbered by element in the order of the structure's list, and are given only where an element's atoms differ by 0.05 e or more.", "A Bader charge is not an oxidation state: in a salt it's usually smaller, and in an alloy it also counts how the atoms share the space.", "Our own script averages the atoms' charges, and gives any maximum of the density on a bond between two like atoms of a non-metal or metalloid to those atoms.", "The remaining notes are on the crystal's structure and ground state.", "In a crystal of molecules, the gap in r²SCAN+rVV10 was typically 35 to 45% narrower than by G₀W₀ in our tests."], "values": {"mean_charges_e": {"C": 0.03, "H": 0.09, "F": -0.69}, "charges_of_unlike_sites_e": {"C1": 0.02, "C2": 0.09, "C3": 0.0, "C4": 0.5, "C5": -0.39, "C6": 0.01, "C7": 0.01, "C8": 0.01, "H1": 0.04, "H2": 0.07, "H3": 0.05, "H4": 0.08, "H5": 0.19}, "mean_basin_volumes_Å3": {"C": 11.8, "H": 6.5, "F": 16.4}}, "structure": {"cell": {"a": 3.766, "b": 5.793, "c": 13.428, "beta": 97.89}, "sites": [["C", "2a", 0.0417, 0, 0.1897], ["C", "2a", 0.0591, 0.0548, 0.2921], ["C", "2a", 0.0772, 0.7662, 0.6794], ["C", "2a", 0.1101, 0.6593, 0.8798], ["C", "2a", 0.2179, 0.8972, 0.3661], ["C", "2a", 0.2299, 0.9203, 0.752], ["C", "2a", 0.2484, 0.8685, 0.8536], ["C", "2a", 0.3547, 0.7622, 0.4284], ["H", "2a", 0.0617, 0.8086, 0.6004], ["H", "2a", 0.1464, 0.8387, 0.1651], ["H", "2a", 0.3358, 0.0825, 0.7287], ["H", "2a", 0.3664, 0.9856, 0.9117], ["H", "2a", 0.4743, 0.6393, 0.4822], ["F", "2a", 0.1235, 0.6082, 0.9785]], "relaxed_in": "r²SCAN+rVV10", "starting_structure": "a measured one from the Crystallography Open Database"}, "ground_state": {"method": "r²SCAN+rVV10", "program": "dft", "energy_above_hull_meV_per_atom": 353, "magnetic_order": "none"}, "notes_on_the_results": {"notes": ["The remaining notes are on the crystal's structure and ground state.", "Its volume ends 5% smaller than in the measured structure from which it began. The calculation leaves out thermal and zero-point expansion."]}, "run_times": {"this_property": ["r²SCAN+rVV10 all-electron LAPW single point with Bader charges (28 atoms, 150 k-points): 4.0 min on 16 vCPUs (Intel Xeon)."]}}